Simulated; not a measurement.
{"formula": "HgF2", "space_group": "Fm-3m", "property": "relaxed structure and ground state", "method": {"name": "vdW-DF-cx", "program": "VASP 6.6.1", "in_general": "The crystal is relaxed with density functional theory in VASP, a plane-wave PAW code, using vdW-DF-cx, a nonlocal van der Waals functional, with spin. DFT starts from a learned potential's guess (PET-MAD or PET-OMat) where that lies near the starting structure, and from the starting structure too where the guess goes far. A few collinear magnetic orders are tried wherever a moment survives, and the relaxation keeps the starting symmetry unless such an order lowers it. All this is at 0 K, for perfectly ordered crystals, without zero-point energy, spin–orbit coupling or a Hubbard U. VASP gives the energies, forces and stresses, and our own optimiser moves the atoms and the cell, with the stress corrected for the finite cutoff."}, "structure": {"cell": {"a": 5.563}, "sites": [["Hg", "4a", 0, 0, 0], ["F", "8c", 0.25, 0.25, 0.25]], "relaxed_in": "vdW-DF-cx", "starting_structure": "a measured one from the Crystallography Open Database", "before_relaxation": {"space_group": "Fm-3m", "cell": {"a": 5.54}, "sites": [["Hg", "4a", 0, 0, 0], ["F", "8c", 0.25, 0.25, 0.25]]}}, "values": {"volume_Å3_per_atom": 14.34, "density_g_per_cm3": 9.21, "formation_energy_eV_per_atom": -1.416, "band_gap_eV": 0.86, "least_direct_gap_eV": 0.86, "magnetic_order": "none"}, "measured": ["Measured at an unlisted temperature: a = 5.540 Å (Ebert and Woitinek, Zeitschrift für anorganische und allgemeine Chemie, 1933; COD 1010580). Cells that old were often given in kX units, and so may be 0.2% too short. The relaxed volume is 1.2% larger."], "notes_on_the_results": {"notes": ["Relaxed HgF₂: space group Fm-3m, 3 atoms in the primitive cell, 14.34 Å³ per atom, 9.21 g/cm³", "Neighbours: Hg has 8 F at 2.41 Å [HgF₈ cube]. F has 4 Hg at 2.41 Å. The shortest Hg–Hg distance is 3.93 Å.", "Formation energy: −1.416 eV per atom, from β-Hg (space group I4/mmm; vdW-DF-cx puts this form 13 meV per atom lower than α-Hg) and F₂ molecules.", "Magnetism: no moments survive from a start with parallel spins.", "Band gap (vdW-DF-cx): 0.86 eV, direct, at Γ."]}, "run_times": {"this_calculation": ["VASP, vdW-DF-cx single point, 2 runs (3 atoms): 15 s (5×5×5 k-mesh, spin-polarised, light settings) and 16 s (8×8×8 k-mesh) on 16 vCPUs.", "The learned potential PET-OMat, finite-difference Hessian to precondition DFT's relaxation, 2 runs (3 atoms): 15 to 16 s each on 4 vCPUs (Intel Xeon).", "VASP, vdW-DF-cx relaxation, 2 runs (3 atoms, 3 steps): 24 s (6×6×6 k-mesh) and 37 s (432 k-points) on 16 vCPUs.", "VASP, vdW-DF-cx single point with band energies (3 atoms, 432 k-points, bands at 110 k-points): 21 s on 16 vCPUs (Intel Xeon).", "Together these used 32 vCPU-minutes."]}}